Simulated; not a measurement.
{"formula": "Nb12MoAl3", "space_group": "Pmmm", "property": "optical response and colour of a metal", "method": {"name": "r²SCAN", "program": "dft", "known_error": "In our tests on 21 metals, its reflectance near 633 nm missed the measured one by 4 percentage points in the median, but by 19 to 28 in copper, TiN and AuAl₂, and in an earlier test by 38 in VN."}, "notes": ["The spectrum is that of independent particles, without local fields or spin–orbit coupling. The free electrons' damping isn't calculated, but taken as 0.1 eV. The transitions between bands are smeared by 0.1 eV, and their lifetimes, which would smooth peaks and dips, are left out.", "A reflectance is a flat surface's at normal incidence, and the colour is that of its mirror reflection in daylight. They and ε are means over polarisations. The film is free-standing and has that mean ε, and the sunlight is AM1.5G. The sphere is far smaller than the wavelength, and a value for a range is a mean over photon energy.", "The lowest plasmon is taken as the first energy at which ε₁ rises through zero with an ε₂ under 2, or under 5 if that zero is sharp. The strongest peak of energy loss can lie far higher. Over 8 eV ε₁ often grazes zero, so the plasmon can be many eV wide, and another zero could have counted. Its energy hasn't been tested against measurement."], "structure": {"cell": {"a": 5.175, "b": 5.225, "c": 10.328}, "sites": [["Nb", "2i", 0.2546, 0, 0], ["Nb", "2j", 0.2568, 0, 0.5], ["Nb", "2r", 0, 0.5, 0.1229], ["Nb", "2r", 0, 0.5, 0.374], ["Nb", "4v", 0.5, 0.2545, 0.2495], ["Mo", "1f", 0.5, 0.5, 0], ["Al", "1h", 0.5, 0.5, 0.5], ["Al", "2q", 0, 0, 0.2512]], "relaxed_in": "r²SCAN", "starting_structure": "a calculated one from the Alexandria database"}, "values": {"unscreened_plasma_energy_of_free_electrons_eV": 2.96, "least_unscreened_plasma_energy_over_polarisations_eV": 2.77, "polarisation_of_plasmon_and_onset": "along a", "lowest_plasmon_eV": 20.03, "interband_onset_eV": null, "reflectance_percent": {"450 nm": 59, "550 nm": 63, "633 nm": 65, "650 nm": 65}, "permittivity_at_633_nm": {"ε1": -7.6, "ε2": 30}, "interband_ε2": {"0.5 eV": 137, "0.75 eV": 81, "1 eV": 64, "1.25 eV": 49, "1.5 eV": 40, "2 eV": 29, "3 eV": 17, "5 eV": 12}, "plasmonic_quality_−ε1/ε2_at_633_nm": 0.26, "colour_CIELAB": {"L*": 83, "a*": 0, "b*": 4, "C*": 4}, "sunlight_absorbed_by_an_opaque_piece_percent": 33, "daylight_through_a_10_nm_film_percent": 16, "width_of_hyperbolic_range_eV": 0.0, "absorption_of_a_small_sphere_in_water_um2_per_um3": {"400 to 700 nm": 12, "700 to 1350 nm": 3.2}, "mean_interband_ε2_from_800_to_2500_nm": 69}, "ground_state": {"method": "r²SCAN", "program": "dft", "energy_above_hull_meV_per_atom": 19, "magnetic_order": "none"}, "notes_on_the_results": {"notes": ["The free electrons' plasma energy is 2.96 eV (3.1 along a, 2.8 along b and 3.0 along c). The plasmon is given for light polarised along a, where the crystal conducts best. With the transitions between bands, the lowest plasmon lies at 20.03 eV, where that polarisation's ε₁ rises through zero and ε₂, with the free electrons' part, is 0.47.", "For light polarised along a, the ε₂ of the transitions between bands is already over 1 at 0.3 eV, the lowest energy that is looked at, so no onset is given. A clear window, in which it stays under 1 just above the plasmon, is looked for only where the plasmon lies under 5 eV.", "At 633 nm, depending on the polarisation, it reflects 66% along a, 63% along b and 65% along c, a contrast of 3 points.", "The absorption of a small sphere of it in water has no strong, clear peak between 0.5 and 5 eV, but rises to 46 μm² per μm³ by 5 eV. The sphere's plasmon needs ε₁ near −3.5 and a small ε₂."]}, "run_times": {"this_property": ["r²SCAN single point with independent-particle optics (16 atoms, 216 k-points, 239 bands, k·p interpolation between the k-points): 4.7 min on 4 vCPUs (AMD EPYC)."]}}